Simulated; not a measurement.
{"formula": "TbBi2O4Br", "space_group": "P4/mmm", "property": "point defect", "of": {"defect": "Mg on Tb's site"}, "method": {"name": "HSE06 supercell at one k-point, with the atoms held where r²SCAN left them after a search in PBEsol, and corrected for its size", "program": "VASP 6.6.1, with our DFT code for the band gap and the permittivities, and pydefect 0.10.1 for the correction"}, "notes": ["Charges from +3 to −1 were calculated, in a supercell of 64 atoms whose images lie 11.0 Å apart. There, at one mean-value k-point, away from Γ, VASP relaxed 18 defect structures with PBEsol, and then, with r²SCAN, the best at each charge that the defect held. A relaxation stops, often at its first step in the second functional, once it is predicted to gain under 4 meV more in the first or 8 meV in the second, and that gain is counted. One that runs out of steps may have up to 50 meV left. The size correction (after Kumagai and Oba) uses a static permittivity of 16 to 28 by axis.", "A real Tb ion may take a hole itself, and turn tetravalent, so a state or level that has holes on other atoms may not be real.", "This Mg has no valence electron left to give once the defect's charge is −1, so at +1 the further holes are on the host's atoms. Only the nearest neighbours are listed, so longer bonds may be left out.", "The remaining notes are on the crystal's structure and ground state.", "Tb is calculated as trivalent, with its 4f electrons held in the core, so their moment and levels are left out. Its PAW file is pslibrary's, regenerated with an added f projector that was set by agreement with VASP.", "Tb's filled 4f level can really lie above the anions' bands, and narrow the gap greatly.", "The gap in r²SCAN is typically 20 to 30% too narrow, by our tests.", "With spin–orbit coupling a gap in r²SCAN is usually too narrow, so it needn't be nearer the real one than the gap without.", "The ground state's values with spin–orbit coupling are our DFT code's without it, plus the changes that VASP finds in r²SCAN, since our DFT code can't add it with our PAW files that hold 4f electrons in the core."], "caution": "Some of these results are doubtful; see the notes after them.", "values": {"host_band_gap_eV": 2.27, "stable_charges": [1, -1], "further_charges_may_be_stable": true, "transition_levels": [{"charges": "+1/-1", "above_valence_band_eV": 0.56, "below_conduction_band_eV": 1.71}]}, "structure": {"cell": {"a": 3.886, "c": 9.265}, "sites": [["Tb", "1a", 0, 0, 0], ["Bi", "2h", 0.5, 0.5, 0.2683], ["O", "4i", 0, 0.5, 0.1497], ["Br", "1b", 0, 0, 0.5]], "relaxed_in": "r²SCAN", "starting_structure": "a measured one from the Crystallography Open Database"}, "ground_state": {"method": "r²SCAN", "program": "our DFT code", "energy_above_hull_meV_per_atom": 0, "magnetic_order_without_4f_moments": "none"}, "notes_on_the_results": {"notes": ["VASP then ran HSE06 on five of the defect's structures and on the perfect cell, with the atoms held. Those are the states that were stable in r²SCAN or might become so, and the hybrid hasn't tested any other charge. The valence-band top is the perfect cell's highest level, moved by r²SCAN's step from its k-point to the true top, and the gap of 2.3 eV is HSE06's by our DFT code. These values leave out spin–orbit coupling, which narrows the ground state's gap by 0.18 eV. The 4f electrons of Tb are held in the core, so any band edge, level or trapping that they would bring is left out.", "A charge of +2 isn't counted, since in r²SCAN the last carrier at +2 lies on the host, and is repelled by the defect.", "As the Fermi level rises through the gap, the defect's charge seems to go from +2 to +1, then −1. (+2/+1) isn't settled, and came out 0.30 eV above the valence-band top and 1.97 eV below the conduction-band bottom. (+1/−1) lies 0.56 eV above the valence-band top and 1.71 eV below the conduction-band bottom. It takes more than one electron at once (negative U), and there the charge 0 lies 0.54 eV higher by a hydrogen-like estimate.", "Counting from the valence-band top, the study from r²SCAN's energies, in the same gap, has (+2/+1) at 0.27 eV; (+1/−1) at 0.44 eV. Not all of that study's levels are settled.", "At a charge of −1, it has 8 O at 2.33 to 2.36 Å, where Tb had 8 O at 2.39 Å. At a charge of +1, it has 7 O at 2.13 to 2.36 Å, where Tb had 8 O at 2.39 Å (of which 1 O is now 2.92 Å away), and lies 0.3 Å off the site, and one O atom has moved 1.5 Å off its site, and two O have formed a bond of 1.51 Å. At a charge of +2, with one unpaired electron and 88% of the atoms' spin on two O, it has 7 O at 2.11 to 2.29 Å, where Tb had 8 O at 2.39 Å (of which 1 O is now 2.90 Å away), and lies 0.4 Å off the site, and one O atom has moved 1.4 Å off its site, and two O have formed a bond of 1.37 Å.", "At a charge of +2, HSE06 leaves a force of 1.9 eV/Å, net of any in the perfect cell, on an atom, so that state might gain up to some tenths of an eV by relaxing.", "The remaining notes are on the crystal's structure and ground state.", "The ground state's band edges weren't searched for again with spin–orbit coupling, so its gap with that may be too wide."], "on_the_method": {"known_error": "Only two deep acceptors' levels were checked, which were 0.06 and 0.13 eV deeper than measured."}}, "run_times": {"this_property": ["Our DFT code, r²SCAN single point, 2 runs (8 atoms): 11 s (72 k-points) and 13 s (256 k-points) on 4 vCPUs (Intel Xeon).", "Our DFT code, HSE06 single point with band energies (8 atoms, 72 k-points, bands at 2 k-points): 33 s on 16 vCPUs (Intel Xeon).", "Our DFT code, r²SCAN single point with band energies (8 atoms, 128 k-points, bands at 4 k-points): 14 s on 4 vCPUs (Intel Xeon).", "Our DFT code, r²SCAN DFPT Γ-point phonons, permittivity and Born charges with their ground state (8 atoms, 100 k-points, 400-point k-mesh for the field's response in a reduced basis, 1,176-point k-mesh for the sum of the electric susceptibility): 80 s on 16 vCPUs (AMD EPYC).", "pydefect, finite-size charge corrections, 29 runs: 1 to 4 s each on 4 vCPUs (AMD EPYC), summing to 74 s.", "Its runs, timed or not, include those on the perfect crystal, and the semilocal search for the defect's structures."]}}